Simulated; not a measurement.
{"what": "The passage of one Se atom through graphene with a 21.8° tilt boundary of pentagons and heptagons.", "series": ["Non-metal atoms through graphene with a 21.8° tilt boundary of pentagons and heptagons (the atom changes)", "Se atoms through openings in graphene (the opening changes)"], "method": "Plane-wave PAW DFT in VASP 6.6.1, with Gaussian smearing of 0.05 eV, and a correction of the energy for the cell's dipole. Structures, and every value that names no other method, are from r²SCAN+rVV10 on a shifted 2×2 k-mesh, at its own lattice constant. Structures, paths and vibrations are on quicker settings (450 eV, coarser grids and softer datasets), and the values under energies are single points at 500 eV. At each minimum and top the next lower total moment was tried too. So was the next higher, if the free guest and the empty sheet have that much, if moments were opposed, or if the gap for turning a spin was under 1.2 eV. Where a low-lying state had two or more unpaired electrons on separate atoms, one start with those opposed was tried as well. The values of HSE06+D3(BJ), rev-vdW-DF2, RPBE+D3(0) are single points at those structures, from r²SCAN+rVV10's lowest spin state and any of another total within 0.4 eV, and not their own minima or saddles. D3 is added by the library dftd3, with no three-body term. Each value under energies includes the change that r²SCAN+rVV10 gave on a shifted 4×4 k-mesh. The periodic cell is neutral, with one guest, and the sheet free-standing, with no substrate or field. Spin is collinear, with no spin–orbit coupling. Energies are static, with no zero-point or thermal terms, except where they say so.", "search": "The learned potential PET-MAD-S 1.6 proposed the structures: it dropped the atom on up to ten spots of each face (or of one, where they're alike) and put it at 16 random places in the sheet, all within 2.3 Å of the defect's middle, and relaxed 11 ways through, of which 2 had their minima relaxed in DFT. The minima and tops given here were then relaxed in r²SCAN+rVV10, with every atom free and the cell fixed, by our own optimiser. A hop's images were roughly relaxed across it, each with a spring to its proposed place, and its saddle was then converged with no spring. A saddle's order was tested only in the guest's own vibrations. The atom was also dropped into the widest channel in r²SCAN+rVV10 itself, and straight over the potential's best landing if that lay within the sheet and no other drop had reached it. The path is the lowest over all those hops, which may be joined through copies by symmetry. Hops that looked far lower than the highest weren't climbed. No path was tried on which the atom stays behind in place of one of the sheet's, or carries one away, so a lower route may exist.", "lab_check": "This kind missed its only measured barrier: r²SCAN+rVV10 gives 4.2 eV for H through flat graphene, four times the 1.0 eV that one lab infers for it (Sun et al., arXiv:1912.09220), perhaps of another process. H's binding to graphene is within 3% of a value inferred from its lifetime on graphite, and Si's bond in graphene's vacancy within 4% of its imaged length. Six of seven observed sites or moments are right. The exception is H on h-BN, which is seen on B in a thin film, and here rests unbonded. Nothing is checked for the chalcogenides, or for a barrier at a defect.", "known_errors": "The search can miss a lower path or minimum. Two random cases that were searched again, harder and from another seed, gave the same within 1 meV, which is too few to say how often. The cell's size is still untested for atoms. The other functionals are at the main one's lattice constant, so part of their spread is strain. In graphene and h-BN, RPBE gains about 0.8 eV for each Å by which the sheet's bonds lengthen in all, which can be most of a low barrier, and rev-vdW-DF2 a third of that. ", "definitions": "A minimum counts if the guest has pulled none of the sheet's atoms from its place and lies within 3.1 Å of the defect's axis, or else only where no other was found. A landing is the lowest such one that an atom dropped from that side relaxed into, which can lie within the sheet, or any lower one on the paths at over 0.5 Å from the middle on that side, if the way from there has the same top. A barrier is the path's top over that landing, so it leaves out the energy to get away again afterwards. The binding energy is the free atom's and the empty sheet's, less that of the deepest minimum that counts, which needn't lie on the path. A height is over the sheet's middle plane, as that lies about the atom. ", "empty_sheet": {"cell": "C96", "lattice_constant_A": 2.456, "faces_are_alike": true, "widest_straight_channel_radius_to_the_nuclei_A": 1.54, "cell_moment_muB": 0, "about": "The cell holds two opposed boundaries, 9.7 Å apart. Its sides were relaxed beforehand in another program (our DFT code), and scaled to this lattice constant."}, "free_atom_moment_muB": {"r²SCAN+rVV10": 2.0, "HSE06+D3(BJ)": 2.0, "rev-vdW-DF2": 2.0, "RPBE+D3(0)": 2.0}, "outcome": "In r²SCAN+rVV10 the top lies 6.1 eV over the free atom, so a landed atom leaves the sheet more easily than it passes, unless leaving has as high a barrier, which wasn't calculated.", "energies": {"barrier_from_above_eV": {"r²SCAN+rVV10": 6.96, "HSE06+D3(BJ)": 7.25, "rev-vdW-DF2": 6.65, "RPBE+D3(0)": 6.32}, "binding_energy_eV": {"r²SCAN+rVV10": 0.81, "HSE06+D3(BJ)": 0.75, "rev-vdW-DF2": 1.12, "RPBE+D3(0)": 0.96}, "top_over_the_free_atom_eV": {"r²SCAN+rVV10": 6.15, "HSE06+D3(BJ)": 6.5, "rev-vdW-DF2": 5.53, "RPBE+D3(0)": 5.36}, "deepest_minimum_over_an_adatom_on_the_perfect_sheet_eV": {"r²SCAN+rVV10": -0.61, "HSE06+D3(BJ)": -0.53, "rev-vdW-DF2": -0.88, "RPBE+D3(0)": -0.74}, "top_over_an_adatom_on_the_perfect_sheet_eV": {"r²SCAN+rVV10": 6.35, "HSE06+D3(BJ)": 6.72, "rev-vdW-DF2": 5.77, "RPBE+D3(0)": 5.58}}, "the_guest's_vibrations_per_cm": {"about": "Harmonic, and negative where imaginary. The sheet is held still, so the top's lowest, which is taken as the one along the path, can be real. Those under about 100, or 200 for H, are within the noise.", "at_the_landing_from_above": [108, 111, 222], "at_the_top": [-84, 329, 412]}, "what_zero_point_energy_would_add_to_the_barrier_eV": 0.02, "rates": {"about": "Passages a second of an atom at the upper landing, by harmonic transition-state theory with no tunnelling: the prefactor times exp(−barrier/kT). The prefactor has only the guest's own vibrations and zero-point energy, with the sheet held still and soft or imaginary modes taken as at least 50 cm⁻¹, so it's rough, by a factor of ten or more. It leaves out getting away on the far side, and the atom's leaving, pairing or etching the sheet by easier ways.", "at_25_C": {"log10_of_the_prefactor_per_s": 11.7, "log10_of_the_rate_per_s": {"r²SCAN+rVV10": -106.0, "HSE06+D3(BJ)": -110.9, "rev-vdW-DF2": -100.7, "RPBE+D3(0)": -95.1}, "spread_in_decades": 15.7}, "at_400_C": {"log10_of_the_prefactor_per_s": 11.8, "log10_of_the_rate_per_s": {"r²SCAN+rVV10": -40.4, "HSE06+D3(BJ)": -42.5, "rev-vdW-DF2": -38.0, "RPBE+D3(0)": -35.6}, "spread_in_decades": 7.0}}, "landing_from_above": {"height_A": 2.18, "nearest_neighbours_A": {"C": [2.04, 2.09]}, "moment_in_the_guest's_paw_sphere_muB": 0.0, "guest_bader_charge_e": 0.01, "largest_move_of_a_sheet_atom_A": 0.76, "cell_moment_muB": 0}, "top_of_the_path": {"height_A": -0.05, "nearest_neighbours_A": {"C": [1.86, 1.89, 1.89, 1.99]}, "moment_in_the_guest's_paw_sphere_muB": 0.0, "guest_bader_charge_e": 0.88, "largest_move_of_a_sheet_atom_A": 2.12, "sheet_bonds_opened": ["C–C from 1.44 to 2.70 Å", "C–C from 1.49 to 2.93 Å"], "cell_moment_muB": 0, "energy_of_deforming_the_sheet_alone_eV": 12.01}, "path": {"about": "From above to below, in r²SCAN+rVV10 on the quicker settings and the coarser mesh. Energies count from the landing from above, and the images' include the smearing's entropy. Images are only roughly relaxed, on springs, and can lie a few per cent over a saddle. Of two humps in a hop that mirror each other only one was climbed.", "steps": [{"minimum_eV": 0.0, "height_A": 2.18, "nearest_neighbours_A": {"C": [2.04, 2.09]}}, {"hop": "not climbed, as it looked far lower than the highest"}, {"minimum_eV": 0.18, "height_A": 2.25, "nearest_neighbours_A": {"C": [2.12, 2.12]}}, {"hop": "climbed", "top_eV": 6.89, "images_height_A": [2.25, 2.2, 2.0, 1.65, 1.4, 1.13, 0.92, 0.64, 0.3, -0.05, -0.78, -1.13], "images_eV": [0.18, 0.37, 1.66, 3.88, 6.28, 5.99, 6.4, 6.7, 6.82, 6.89, 5.54, 5.08], "images_cell_moment_muB": [0.0, 0.0, 0.0, 0.0, 1.6, 0.0, 0.0, 0.0, 0.0, 0.0, 0.0, 0.0], "its_dips_relaxed": [{"minimum_eV": 5.08, "height_A": 1.21, "nearest_neighbours_A": {"C": [1.93, 1.97, 1.99, 2.17]}}]}, {"minimum_eV": 5.08, "height_A": -1.13, "nearest_neighbours_A": {"C": [1.93, 1.97, 1.99, 2.17]}}, {"hop": "climbed", "top_eV": 5.85, "images_height_A": [-1.13, -1.43, -1.46, -1.81, -2.1, -2.16], "images_eV": [5.08, 5.85, 4.35, 2.23, 0.46, 0.18], "images_cell_moment_muB": [0.0, 0.0, 0.0, 0.0, 0.0, 0.0]}, {"minimum_eV": 0.18, "height_A": -2.16, "nearest_neighbours_A": {"C": [2.12, 2.12]}}, {"hop": "not climbed, as it looked far lower than the highest"}, {"minimum_eV": 0.0, "height_A": -2.09, "nearest_neighbours_A": {"C": [2.04, 2.09]}}], "crosses_this_far_from_the_axis_A": 0.4}, "structures": {"about": "Cartesian positions in Å, from r²SCAN+rVV10, of the guest and then of 30 of the sheet's atoms about its way.", "cell": [[13.058, 0.0, 0.0], [0.0, 19.357, 0.0], [0.0, 0.0, 14.0]], "empty": ["C -3.27 2.38 0.03", "C -2.79 1.11 0.04", "C -5.03 0.00 0.03", "C -1.43 0.72 0.04", "C 0.95 1.39 0.03", "C -0.44 1.71 0.03", "C 5.10 -0.72 0.04", "C 1.84 2.52 0.02", "C 1.38 3.87 0.01", "C -2.31 3.41 0.01", "C -0.92 3.08 0.02", "C 0.00 4.16 0.01", "C 3.74 -1.11 0.04", "C 3.26 2.38 0.03", "C 3.26 -2.38 0.03", "C -2.31 -3.41 0.02", "C 2.89 0.00 0.04", "C 1.50 0.00 0.03", "C 3.74 1.11 0.04", "C 5.10 0.72 0.04", "C 1.84 -2.52 0.02", "C -0.44 -1.71 0.03", "C 0.95 -1.39 0.03", "C -0.92 -3.08 0.02", "C 0.00 -4.16 0.01", "C 1.38 -3.87 0.01", "C -1.43 -0.72 0.04", "C -3.64 0.00 0.04", "C -2.79 -1.11 0.04", "C -3.27 -2.38 0.03"], "landing_from_above": ["Se 1.94 0.00 2.61", "C -3.27 2.37 0.15", "C -2.79 1.11 0.27", "C -5.03 0.00 0.24", "C -1.43 0.72 0.27", "C 0.94 1.41 0.26", "C -0.44 1.72 0.19", "C 5.09 -0.73 0.44", "C 1.84 2.52 0.20", "C 1.39 3.86 0.04", "C -2.32 3.41 0.06", "C -0.92 3.09 0.08", "C 0.00 4.16 0.00", "C 3.76 -1.13 0.56", "C 3.26 2.37 0.30", "C 3.26 -2.37 0.30", "C -2.32 -3.41 0.06", "C 2.90 0.00 0.80", "C 1.45 0.00 0.58", "C 3.76 1.13 0.56", "C 5.09 0.73 0.44", "C 1.84 -2.52 0.20", "C -0.44 -1.72 0.19", "C 0.94 -1.41 0.27", "C -0.92 -3.09 0.08", "C 0.00 -4.16 0.00", "C 1.39 -3.86 0.04", "C -1.43 -0.72 0.27", "C -3.64 0.00 0.29", "C -2.79 -1.11 0.27", "C -3.27 -2.37 0.16"], "top_of_the_path": ["Se -0.06 0.36 -1.17", "C -3.33 2.53 -0.98", "C -2.77 1.27 -1.33", "C -4.88 0.01 -0.63", "C -1.49 1.36 -1.88", "C 0.72 2.07 -1.81", "C -0.64 2.49 -1.94", "C 5.09 -0.74 -0.47", "C 1.75 2.83 -1.26", "C 1.33 4.16 -0.89", "C -2.45 3.67 -0.91", "C -1.08 3.64 -1.32", "C -0.07 4.51 -0.84", "C 3.75 -1.21 -0.49", "C 3.15 2.41 -0.96", "C 3.34 -2.50 -0.15", "C -2.28 -3.49 0.03", "C 2.83 -0.18 -0.84", "C 1.50 -0.61 -0.91", "C 3.61 1.06 -0.90", "C 5.01 0.70 -0.68", "C 1.96 -2.81 -0.10", "C -0.35 -2.12 -0.47", "C 1.06 -1.86 -0.52", "C -0.87 -3.33 -0.02", "C 0.06 -4.34 0.31", "C 1.46 -4.07 0.28", "C -1.19 -1.11 -0.85", "C -3.46 0.03 -0.92", "C -2.61 -1.13 -0.72", "C -3.16 -2.38 -0.27"]}, "run_times": ["r²SCAN+rVV10 relaxations of the perfect sheet's unit in VASP, at eight lattice constants (2 atoms): 292 s on 8 vCPUs (AMD EPYC).", "r²SCAN+rVV10 relaxation in VASP, with any trials of other spin states, 13 runs (96 to 97 atoms): 1,489 to 22,953 s each on 16 vCPUs (AMD EPYC, Intel Xeon).", "a search for resting places and paths, by the learned potential PET-MAD-S 1.6 (97 atoms): 2,115 s on 8 vCPUs (AMD EPYC).", "r²SCAN+rVV10 relaxation of one image across its path, in VASP, 33 runs (97 atoms): 1,180 to 15,705 s each on 16 vCPUs (AMD EPYC, Intel Xeon).", "r²SCAN+rVV10 search for the lowest crossing of two spin states, in VASP, 2 runs (97 atoms): 18,525 to 18,888 s each on 16 vCPUs (AMD EPYC).", "r²SCAN+rVV10 search for a saddle in VASP, with the guest's vibrations and any trials of other spin states there, 4 runs (97 atoms): 4,955 to 21,938 s each on 16 vCPUs (AMD EPYC, Intel Xeon).", "single points in VASP, with any trials of other spin states, by r²SCAN+rVV10, rev-vdW-DF2, RPBE+D3(0), 3 runs (96 to 97 atoms): 6,090 to 11,320 s each on 16 vCPUs (AMD EPYC, Intel Xeon).", "single points in VASP, with any trials of other spin states, by r²SCAN+rVV10, HSE06+D3(BJ), 3 runs (96 to 97 atoms): 2,837 to 10,149 s each on 32 vCPUs (AMD EPYC).", "single points in VASP, with any trials of other spin states, by r²SCAN+rVV10 (96 atoms): 13,998 s on 16 vCPUs (Intel Xeon).", "the guest's vibrations by finite differences, in r²SCAN+rVV10, in VASP (97 atoms): 761 s on 16 vCPUs (AMD EPYC).", "single points in VASP, with any trials of other spin states, by r²SCAN+rVV10, rev-vdW-DF2, RPBE+D3(0) (1 atoms): 680 s on 8 vCPUs (AMD EPYC).", "single points in VASP, with any trials of other spin states, by r²SCAN+rVV10, HSE06+D3(BJ) (1 atoms): 473 s on 8 vCPUs (AMD EPYC).", "single points in VASP, with any trials of other spin states, by r²SCAN+rVV10 (1 atoms): 141 s on 8 vCPUs (AMD EPYC)."]}